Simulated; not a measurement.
{"material": "amorphous Mg₀.₈Zn₀.₂O₀.₇₃N₀.₁₈ on GaN", "family": "amorphous insulators on GaN and silicon carbide", "design": {"channel": "GaN", "host": "Mg", "guest": "Zn", "share": 0.2, "nitrogen": 0.2}, "what": "one periodic stack of amorphous Mg₀.₈Zn₀.₂O₀.₇₃N₀.₁₈ and GaN(0001), with two interfaces", "formula": "Ga120Mg63Zn16H18N136O64", "method": "Quenched from the melt with the learned potential PET-MAD, and partly relaxed in r²SCAN with the channel's inner planes held. The barriers use this stack's line-up, HSE06 edges for the channel, and dielectric-dependent PBE0 edges for the vibrating glass. The channel is two mirrored halves, whose backs are capped with hydrogen and face each other across a gap.", "check_against_measurements": {"summary": "Barriers for holes were compared with 18 photoemission values from three groups, mostly of simple oxides on GaN. A change of insulator within one group's values was 0.63 eV off, against 1.03 eV for predicting no change, but among the metal oxides alone it was hardly better than predicting no change. Barriers for electrons failed the same check (1.6 eV off, no better than no change), and oxynitrides, the interface's own dipole and the other properties are unchecked.", "properties": {"barrier for holes": {"bar": "missed, with an error in a change of 0.63 eV, where 0.5 was allowed and predicting no change gives 1.03", "least_change_taken_as_resolved": "0.65 eV"}}, "failed": {"barrier for electrons": "an error in a change of 1.63 eV, against a bar of 0.50 and 1.60 for predicting no change"}}, "caveats": ["The hybrid's gaps of these glasses can miss those of real films by about 2 eV either way. Silica's is 9.9 eV against a measured 8.9 (Afanas'ev and Stesmans, 2000), and MgO's barriers on GaN are 2.3 eV for holes and 0.1 for electrons, against a measured 1.2 and 2.8 (Supardan and colleagues, 2019)."], "why_null": "On GaN, this method put the conduction edge about 3 eV too low for MgO, and 1.5 eV too high for an oxide of Al and Ti, so it gives no barrier for electrons for insulators like those.", "caution": "Some of these results are doubtful; see the notes after them.", "against_photoemission": "This very pair wasn't compared. In the check's MgO on GaN, the insulator's conduction edge over the channel's valence edge is 2.91 eV below one group's measured value, and the barrier for holes is 1.12 eV above one group's measured value. Nitrogen moves the valence edge, and this design may miss by another amount.", "quench_ps": 13.8, "barriers_ev": {"electrons": null, "holes": 0.699}, "r2scan_gap_at_one_k_point_ev": 1.445, "largest_force_left_ev_angstrom": 0.113, "structure_from_learned_potential": {"lattice_angstrom": [[9.567, 5.524, 0.0], [-9.567, 5.524, 0.0], [0.0, 0.0, 49.065]], "sites_fractional": [["Ga", 0.0086, 0.5019, 0.5718], ["Ga", 0.1732, 0.8396, 0.5743], ["Ga", 0.9996, 0.9985, 0.5727], ["Ga", 0.1681, 0.3314, 0.5714], ["Ga", 0.3386, 0.6699, 0.5712], ["Ga", 0.3382, 0.1659, 0.5733], ["Ga", 0.4994, 0.4973, 0.5698], ["Ga", 0.6685, 0.8317, 0.572], ["Ga", 0.5067, 0.0053, 0.5726], ["Ga", 0.6692, 0.3323, 0.5698], ["Ga", 0.839, 0.667, 0.5702], ["Ga", 0.8356, 0.1693, 0.573], ["N", 0.172, 0.6709, 0.5591], ["N", 0.3393, 0.0029, 0.5591], ["N", 0.1693, 0.1641, 0.5599], ["N", 0.3337, 0.5005, 0.5585], ["N", 0.5046, 0.8363, 0.5592], ["N", 0.5004, 0.3316, 0.5582], ["N", 0.6688, 0.6654, 0.5587], ["N", 0.8344, 0.9986, 0.5592], ["N", 0.6697, 0.1669, 0.5578], ["N", 0.8397, 0.5001, 0.5586], ["N", 0.0043, 0.8357, 0.5589], ["N", 0.0045, 0.3347, 0.5585], ["Ga", 0.1671, 0.6677, 0.5193], ["Ga", 0.334, 0.0002, 0.5195], ["Ga", 0.1671, 0.1659, 0.5195], ["Ga", 0.3327, 0.5, 0.5187], ["Ga", 0.5008, 0.8343, 0.5191], ["Ga", 0.4994, 0.3322, 0.5186], ["Ga", 0.6672, 0.6671, 0.5187], ["Ga", 0.8338, 0.0001, 0.5194], ["Ga", 0.667, 0.1659, 0.5187], ["Ga", 0.8345, 0.4999, 0.5187], ["Ga", 0.0015, 0.8344, 0.5192], ["Ga", 0.0001, 0.3333, 0.519], ["N", 0.0, 0.5, 0.5059], ["N", 0.1667, 0.8333, 0.5059], ["N", 0.0, 0.0, 0.5059], ["N", 0.1667, 0.3333, 0.5059], ["N", 0.3333, 0.6667, 0.5059], ["N", 0.3333, 0.1667, 0.5059], ["N", 0.5, 0.5, 0.5059], ["N", 0.6667, 0.8333, 0.5059], ["N", 0.5, 0.0, 0.5059], ["N", 0.6667, 0.3333, 0.5059], ["N", 0.8333, 0.6667, 0.5059], ["N", 0.8333, 0.1667, 0.5059], ["Ga", 0.0, 0.5, 0.466], ["Ga", 0.1667, 0.8333, 0.466], ["Ga", 0.0, 0.0, 0.466], ["Ga", 0.1667, 0.3333, 0.466], ["Ga", 0.3333, 0.6667, 0.466], ["Ga", 0.3333, 0.1667, 0.466], ["Ga", 0.5, 0.5, 0.466], ["Ga", 0.6667, 0.8333, 0.466], ["Ga", 0.5, 0.0, 0.466], ["Ga", 0.6667, 0.3333, 0.466], ["Ga", 0.8333, 0.6667, 0.466], ["Ga", 0.8333, 0.1667, 0.466], ["N", 0.1667, 0.6667, 0.4529], ["N", 0.3333, 1.0, 0.4529], ["N", 0.1667, 0.1667, 0.4529], ["N", 0.3333, 0.5, 0.4529], ["N", 0.5, 0.8333, 0.4529], ["N", 0.5, 0.3333, 0.4529], ["N", 0.6667, 0.6667, 0.4529], ["N", 0.8333, 1.0, 0.4529], ["N", 0.6667, 0.1667, 0.4529], ["N", 0.8333, 0.5, 0.4529], ["N", 0.0, 0.8333, 0.4529], ["N", 1.0, 0.3333, 0.4529], ["Ga", 0.1667, 0.6667, 0.413], ["Ga", 0.3333, 1.0, 0.413], ["Ga", 0.1667, 0.1667, 0.413], ["Ga", 0.3333, 0.5, 0.413], ["Ga", 0.5, 0.8333, 0.413], ["Ga", 0.5, 0.3333, 0.413], ["Ga", 0.6667, 0.6667, 0.413], ["Ga", 0.8333, 1.0, 0.413], ["Ga", 0.6667, 0.1667, 0.413], ["Ga", 0.8333, 0.5, 0.413], ["Ga", 0.0, 0.8333, 0.413], ["Ga", 1.0, 0.3333, 0.413], ["N", 0.0, 0.5, 0.4], ["N", 0.1667, 0.8333, 0.4], ["N", 0.0, 0.0, 0.4], ["N", 0.1667, 0.3333, 0.4], ["N", 0.3333, 0.6667, 0.4], ["N", 0.3333, 0.1667, 0.4], ["N", 0.5, 0.5, 0.4], ["N", 0.6667, 0.8333, 0.4], ["N", 0.5, 0.0, 0.4], ["N", 0.6667, 0.3333, 0.4], ["N", 0.8333, 0.6667, 0.4], ["N", 0.8333, 0.1667, 0.4], ["Ga", 0.0, 0.5, 0.3601], ["Ga", 0.1667, 0.8333, 0.3601], ["Ga", 0.0, 0.0, 0.3601], ["Ga", 0.1667, 0.3333, 0.3601], ["Ga", 0.3333, 0.6667, 0.3601], ["Ga", 0.3333, 0.1667, 0.3601], ["Ga", 0.5, 0.5, 0.3601], ["Ga", 0.6667, 0.8333, 0.3601], ["Ga", 0.5, 0.0, 0.3601], ["Ga", 0.6667, 0.3333, 0.3601], ["Ga", 0.8333, 0.6667, 0.3601], ["Ga", 0.8333, 0.1667, 0.3601], ["N", 0.1667, 0.6667, 0.3471], ["N", 0.3333, 1.0, 0.3471], ["N", 0.1667, 0.1667, 0.3471], ["N", 0.3333, 0.5, 0.3471], ["N", 0.5, 0.8333, 0.3471], ["N", 0.5, 0.3333, 0.3471], ["N", 0.6667, 0.6667, 0.3471], ["N", 0.8333, 1.0, 0.3471], ["N", 0.6667, 0.1667, 0.3471], ["N", 0.8333, 0.5, 0.3471], ["N", 0.0, 0.8333, 0.3471], ["N", 1.0, 0.3333, 0.3471], ["H", 0.3333, 1.0, 0.3263], ["H", 0.1667, 0.1667, 0.3263], ["H", 0.3333, 0.5, 0.3263], ["H", 0.5, 0.8333, 0.3263], ["H", 0.6667, 0.6667, 0.3263], ["H", 0.6667, 0.1667, 0.3263], ["H", 0.8333, 0.5, 0.3263], ["H", 0.0, 0.8333, 0.3263], ["H", 1.0, 0.3333, 0.3263], ["Ga", 0.9962, 0.4987, 0.9975], ["Ga", 0.1681, 0.8331, 0.0008], ["Ga", 0.0055, 0.0011, 0.0006], ["Ga", 0.1577, 0.3283, 0.9987], ["Ga", 0.3309, 0.6639, 0.9955], ["Ga", 0.3342, 0.1711, 0.001], ["Ga", 0.4953, 0.4989, 0.0018], ["Ga", 0.6653, 0.8337, 0.9995], ["Ga", 0.4979, 0.9985, 0.9999], ["Ga", 0.6669, 0.3388, 0.001], ["Ga", 0.8355, 0.6709, 0.0012], ["Ga", 0.8322, 0.1717, 0.9998], ["N", 0.1671, 0.6654, 0.0122], ["N", 0.3341, 0.0021, 0.013], ["N", 0.1671, 0.1667, 0.014], ["N", 0.3283, 0.4994, 0.0127], ["N", 0.4982, 0.8318, 0.0119], ["N", 0.5001, 0.3352, 0.0141], ["N", 0.6657, 0.6686, 0.013], ["N", 0.8338, 0.0017, 0.0116], ["N", 0.6634, 0.1675, 0.0126], ["N", 0.8327, 0.5033, 0.0136], ["N", 0.0022, 0.8343, 0.0139], ["N", 0.995, 0.334, 0.0136], ["Ga", 0.167, 0.6655, 0.0519], ["Ga", 0.3335, 0.0002, 0.0529], ["Ga", 0.1669, 0.1674, 0.0531], ["Ga", 0.3317, 0.5003, 0.0522], ["Ga", 0.4987, 0.8319, 0.0521], ["Ga", 0.5001, 0.3335, 0.0535], ["Ga", 0.6666, 0.667, 0.053], ["Ga", 0.8335, 0.0005, 0.0523], ["Ga", 0.6665, 0.1667, 0.0527], ["Ga", 0.8344, 0.5004, 0.0529], ["Ga", 0.0007, 0.8336, 0.0533], ["Ga", 0.9999, 0.334, 0.0527], ["N", 0.0, 0.5, 0.066], ["N", 0.1667, 0.8333, 0.066], ["N", 0.0, 0.0, 0.066], ["N", 0.1667, 0.3333, 0.066], ["N", 0.3333, 0.6667, 0.066], ["N", 0.3333, 0.1667, 0.066], ["N", 0.5, 0.5, 0.066], ["N", 0.6667, 0.8333, 0.066], ["N", 0.5, 0.0, 0.066], ["N", 0.6667, 0.3333, 0.066], ["N", 0.8333, 0.6667, 0.066], ["N", 0.8333, 0.1667, 0.066], ["Ga", 0.0, 0.5, 0.1059], ["Ga", 0.1667, 0.8333, 0.1059], ["Ga", 0.0, 0.0, 0.1059], ["Ga", 0.1667, 0.3333, 0.1059], ["Ga", 0.3333, 0.6667, 0.1059], ["Ga", 0.3333, 0.1667, 0.1059], ["Ga", 0.5, 0.5, 0.1059], ["Ga", 0.6667, 0.8333, 0.1059], ["Ga", 0.5, 0.0, 0.1059], ["Ga", 0.6667, 0.3333, 0.1059], ["Ga", 0.8333, 0.6667, 0.1059], ["Ga", 0.8333, 0.1667, 0.1059], ["N", 0.1667, 0.6667, 0.1189], ["N", 0.3333, 1.0, 0.1189], ["N", 0.1667, 0.1667, 0.1189], ["N", 0.3333, 0.5, 0.1189], ["N", 0.5, 0.8333, 0.1189], ["N", 0.5, 0.3333, 0.1189], ["N", 0.6667, 0.6667, 0.1189], ["N", 0.8333, 1.0, 0.1189], ["N", 0.6667, 0.1667, 0.1189], ["N", 0.8333, 0.5, 0.1189], ["N", 0.0, 0.8333, 0.1189], ["N", 1.0, 0.3333, 0.1189], ["Ga", 0.1667, 0.6667, 0.1588], ["Ga", 0.3333, 1.0, 0.1588], ["Ga", 0.1667, 0.1667, 0.1588], ["Ga", 0.3333, 0.5, 0.1588], ["Ga", 0.5, 0.8333, 0.1588], ["Ga", 0.5, 0.3333, 0.1588], ["Ga", 0.6667, 0.6667, 0.1588], ["Ga", 0.8333, 1.0, 0.1588], ["Ga", 0.6667, 0.1667, 0.1588], ["Ga", 0.8333, 0.5, 0.1588], ["Ga", 0.0, 0.8333, 0.1588], ["Ga", 1.0, 0.3333, 0.1588], ["N", 0.0, 0.5, 0.1718], ["N", 0.1667, 0.8333, 0.1718], ["N", 0.0, 0.0, 0.1718], ["N", 0.1667, 0.3333, 0.1718], ["N", 0.3333, 0.6667, 0.1718], ["N", 0.3333, 0.1667, 0.1718], ["N", 0.5, 0.5, 0.1718], ["N", 0.6667, 0.8333, 0.1718], ["N", 0.5, 0.0, 0.1718], ["N", 0.6667, 0.3333, 0.1718], ["N", 0.8333, 0.6667, 0.1718], ["N", 0.8333, 0.1667, 0.1718], ["Ga", 0.0, 0.5, 0.2117], ["Ga", 0.1667, 0.8333, 0.2117], ["Ga", 0.0, 0.0, 0.2117], ["Ga", 0.1667, 0.3333, 0.2117], ["Ga", 0.3333, 0.6667, 0.2117], ["Ga", 0.3333, 0.1667, 0.2117], ["Ga", 0.5, 0.5, 0.2117], ["Ga", 0.6667, 0.8333, 0.2117], ["Ga", 0.5, 0.0, 0.2117], ["Ga", 0.6667, 0.3333, 0.2117], ["Ga", 0.8333, 0.6667, 0.2117], ["Ga", 0.8333, 0.1667, 0.2117], ["N", 0.1667, 0.6667, 0.2248], ["N", 0.3333, 1.0, 0.2248], ["N", 0.1667, 0.1667, 0.2248], ["N", 0.3333, 0.5, 0.2248], ["N", 0.5, 0.8333, 0.2248], ["N", 0.5, 0.3333, 0.2248], ["N", 0.6667, 0.6667, 0.2248], ["N", 0.8333, 1.0, 0.2248], ["N", 0.6667, 0.1667, 0.2248], ["N", 0.8333, 0.5, 0.2248], ["N", 0.0, 0.8333, 0.2248], ["N", 1.0, 0.3333, 0.2248], ["H", 0.3333, 1.0, 0.2456], ["H", 0.1667, 0.1667, 0.2456], ["H", 0.3333, 0.5, 0.2456], ["H", 0.5, 0.8333, 0.2456], ["H", 0.6667, 0.6667, 0.2456], ["H", 0.6667, 0.1667, 0.2456], ["H", 0.8333, 0.5, 0.2456], ["H", 0.0, 0.8333, 0.2456], ["H", 1.0, 0.3333, 0.2456], ["Mg", 0.8943, 0.5937, 0.8283], ["Zn", 0.4451, 0.0238, 0.7863], ["Mg", 0.9686, 0.3916, 0.8486], ["N", 0.832, 0.2724, 0.7058], ["O", 0.746, 0.7505, 0.8703], ["Mg", 0.8648, 0.9343, 0.7379], ["O", 0.1776, 0.3284, 0.6097], ["O", 0.7087, 0.9809, 0.6588], ["O", 0.3396, 0.4044, 0.8092], ["Mg", 0.6603, 0.6561, 0.9491], ["Zn", 0.1963, 0.7229, 0.8425], ["Mg", 0.8202, 0.9986, 0.6247], ["Mg", 0.8506, 0.0126, 0.9511], ["Zn", 0.0666, 0.696, 0.6754], ["Mg", 0.6836, 0.2955, 0.829], ["Mg", 0.5015, 0.0237, 0.8905], ["O", 0.9924, 0.9939, 0.612], ["Mg", 0.2165, 0.4335, 0.8905], ["Mg", 0.1853, 0.9847, 0.7477], ["O", 0.5793, 0.9633, 0.7772], ["Mg", 0.5744, 0.6746, 0.8468], ["O", 0.5937, 0.1375, 0.8582], ["Mg", 0.0604, 0.9619, 0.6848], ["O", 0.6655, 0.3467, 0.9628], ["Mg", 0.6868, 0.1935, 0.6285], ["O", 0.8572, 0.0439, 0.8597], ["Zn", 0.6265, 0.3153, 0.8816], ["Zn", 0.5502, 0.9978, 0.6777], ["O", 0.3404, 0.506, 0.6636], ["Mg", 0.9989, 0.1649, 0.8278], ["N", 0.3359, 0.6645, 0.9561], ["O", 0.232, 0.172, 0.7601], ["N", 0.4822, 0.1892, 0.8052], ["Mg", 0.6495, 0.5879, 0.7316], ["N", 0.9955, 0.6925, 0.9111], ["O", 0.8383, 0.6618, 0.6084], ["N", 0.3368, 0.7303, 0.7266], ["O", 0.4967, 0.4966, 0.9638], ["Mg", 0.1563, 0.6651, 0.9484], ["Zn", 0.3124, 0.8617, 0.7044], ["O", 0.6279, 0.6942, 0.8087], ["O", 0.903, 0.9778, 0.6995], ["Mg", 0.3344, 0.4987, 0.6237], ["O", 0.2434, 0.89, 0.7765], ["O", 0.2057, 0.0146, 0.9169], ["O", 0.196, 0.1335, 0.665], ["O", 0.8263, 0.2329, 0.8229], ["Mg", 0.992, 0.3343, 0.946], ["Mg", 0.8711, 0.1294, 0.6844], ["Zn", 0.1565, 0.8355, 0.8925], ["N", 0.8176, 0.4576, 0.8662], ["N", 0.9632, 0.7722, 0.666], ["Mg", 0.7862, 0.1135, 0.787], ["O", 0.1247, 0.5744, 0.6854], ["Zn", 0.0015, 0.3187, 0.625], ["O", 0.8845, 0.1072, 0.7526], ["N", 0.3715, 0.8436, 0.6622], ["Zn", 0.498, 0.4939, 0.6781], ["Mg", 0.8056, 0.6298, 0.8889], ["O", 0.5233, 0.1635, 0.666], ["O", 0.0096, 0.992, 0.9627], ["Mg", 0.5072, 0.8386, 0.944], ["Mg", 0.8266, 0.5203, 0.9472], ["O", 0.6686, 0.3373, 0.6072], ["O", 0.9257, 0.7771, 0.8187], ["Mg", 0.7315, 0.131, 0.7347], ["O", 0.8159, 0.3747, 0.6533], ["Mg", 0.0143, 0.8348, 0.9441], ["Mg", 0.779, 0.6212, 0.6806], ["O", 0.6633, 0.8162, 0.6111], ["Mg", 0.3181, 0.4734, 0.9499], ["Mg", 0.5114, 0.8477, 0.6281], ["N", 0.3046, 0.8745, 0.8666], ["O", 0.4965, 0.9993, 0.9611], ["O", 0.3131, 0.3474, 0.9157], ["N", 0.8357, 0.1711, 0.6102], ["O", 0.3594, 0.6478, 0.7858], ["N", 0.9824, 0.4976, 0.9597], ["Mg", 0.5181, 0.3444, 0.6255], ["Mg", 0.8009, 0.8025, 0.7875], ["O", 0.5547, 0.887, 0.9034], ["Zn", 0.528, 0.8076, 0.8034], ["O", 0.537, 0.1796, 0.9157], ["Mg", 0.1711, 0.1622, 0.9453], ["Mg", 0.2085, 0.4804, 0.8053], ["O", 0.1766, 0.8421, 0.9626], ["Zn", 0.5286, 0.813, 0.7415], ["Mg", 0.0006, 0.8258, 0.6254], ["O", 0.189, 0.3735, 0.7229], ["Mg", 0.4823, 0.5507, 0.7863], ["Mg", 0.62, 0.3458, 0.7775], ["Mg", 0.0425, 0.1063, 0.779], ["O", 0.3987, 0.3292, 0.7005], ["O", 0.022, 0.3748, 0.9032], ["N", 0.0792, 0.5632, 0.823], ["Mg", 0.6656, 0.6432, 0.6223], ["O", 0.2303, 0.9798, 0.7089], ["Mg", 0.6522, 0.1766, 0.9478], ["Mg", 0.2424, 0.7124, 0.7664], ["Mg", 0.858, 0.883, 0.8396], ["O", 0.7521, 0.4976, 0.7123], ["N", 0.1415, 0.3088, 0.9616], ["N", 0.1795, 0.8492, 0.6121], ["Mg", 0.1685, 0.1568, 0.6264], ["O", 0.8152, 0.165, 0.961], ["O", 0.9909, 0.9107, 0.764], ["O", 0.7752, 0.4538, 0.8028], ["Mg", 0.3564, 0.15, 0.6857], ["Mg", 0.853, 0.4215, 0.7332], ["Mg", 0.7444, 0.9088, 0.8906], ["Mg", 0.6995, 0.0508, 0.8431], ["Mg", 0.3404, 0.3353, 0.7377], ["Mg", 0.2096, 0.3147, 0.6828], ["O", 0.6727, 0.8353, 0.96], ["Mg", 0.319, 0.3649, 0.8473], ["Zn", 0.9624, 0.3909, 0.6776], ["O", 0.6296, 0.9618, 0.7125], ["O", 0.6372, 0.6672, 0.6955], ["N", 0.4333, 0.2842, 0.8671], ["Zn", 0.3236, 0.2229, 0.7975], ["O", 0.8375, 0.6861, 0.963], ["O", 0.525, 0.4467, 0.7585], ["Mg", 0.8397, 0.4943, 0.6232], ["O", 0.6514, 0.5267, 0.9171], ["N", 0.3983, 0.5615, 0.8704], ["Mg", 0.3345, 0.0145, 0.9473], ["O", 0.0476, 0.301, 0.7899], ["O", 0.6887, 0.7682, 0.7508], ["O", 0.0231, 0.5102, 0.6107], ["Mg", 0.9713, 0.1815, 0.8873], ["O", 0.751, 0.2742, 0.7629], ["Mg", 0.167, 0.5385, 0.7232], ["Mg", 0.9254, 0.4117, 0.7895], ["Zn", 0.9618, 0.5127, 0.8968], ["O", 0.8949, 0.0383, 0.9138], ["Mg", 0.3352, 0.6633, 0.681], ["Mg", 0.6931, 0.3255, 0.6849], ["O", 0.3452, 0.18, 0.9629], ["Mg", 0.5059, 0.3431, 0.9444], ["O", 0.6388, 0.5022, 0.6521], ["O", 0.3504, 0.6724, 0.61], ["Zn", 0.3189, 0.1734, 0.8958], ["O", 0.1084, 0.3087, 0.8569], ["Mg", 0.1919, 0.6863, 0.6233], ["Mg", 0.0939, 0.904, 0.7996], ["Mg", 0.4255, 0.7614, 0.8739], ["O", 0.0403, 0.5114, 0.7536], ["O", 0.1342, 0.0906, 0.8151], ["O", 0.558, 0.8507, 0.8428], ["O", 0.5195, 0.0139, 0.6109], ["Mg", 0.7015, 0.8603, 0.6899], ["O", 0.8529, 0.9942, 0.8054], ["O", 0.4924, 0.4923, 0.6077], ["Mg", 0.4088, 0.1088, 0.844], ["Mg", 0.4836, 0.4677, 0.8932], ["Mg", 0.3546, 0.9997, 0.6301], ["O", 0.3474, 0.1726, 0.6122], ["O", 0.0333, 0.2697, 0.6631], ["Zn", 0.0341, 0.3, 0.7481]]}, "structure_after_r2scan": {"lattice_angstrom": [[9.567, 5.524, 0.0], [-9.567, 5.524, 0.0], [0.0, 0.0, 49.065]], "sites_fractional": [["Ga", 0.0085, 0.5018, 0.5718], ["Ga", 0.173, 0.8397, 0.5742], ["Ga", 0.999, 0.9983, 0.5727], ["Ga", 0.1679, 0.3315, 0.5714], ["Ga", 0.3384, 0.6699, 0.5712], ["Ga", 0.3382, 0.1661, 0.5732], ["Ga", 0.4992, 0.4974, 0.5699], ["Ga", 0.6683, 0.8317, 0.572], ["Ga", 0.5068, 0.0056, 0.5725], ["Ga", 0.6691, 0.3326, 0.5698], ["Ga", 0.8387, 0.6671, 0.5702], ["Ga", 0.8354, 0.1696, 0.5729], ["N", 0.1719, 0.6706, 0.5591], ["N", 0.3395, 0.0034, 0.5591], ["N", 0.169, 0.1641, 0.5599], ["N", 0.3337, 0.5006, 0.5585], ["N", 0.5046, 0.8363, 0.5593], ["N", 0.5004, 0.3321, 0.5582], ["N", 0.6686, 0.6655, 0.5588], ["N", 0.834, 0.9984, 0.5592], ["N", 0.6695, 0.1675, 0.5578], ["N", 0.8397, 0.5004, 0.5586], ["N", 0.0036, 0.8357, 0.5589], ["N", 0.0047, 0.335, 0.5585], ["Ga", 0.1671, 0.6677, 0.5194], ["Ga", 0.3342, 0.0004, 0.5195], ["Ga", 0.1671, 0.1659, 0.5195], ["Ga", 0.3326, 0.5001, 0.5187], ["Ga", 0.5008, 0.8344, 0.5192], ["Ga", 0.4993, 0.3321, 0.5187], ["Ga", 0.6672, 0.6671, 0.5188], ["Ga", 0.8337, 0.0001, 0.5194], ["Ga", 0.6668, 0.1659, 0.5187], ["Ga", 0.8346, 0.5, 0.5188], ["Ga", 0.0014, 0.8345, 0.5192], ["Ga", 0.0002, 0.3335, 0.519], ["N", 0.0, 0.5, 0.5059], ["N", 0.1667, 0.8333, 0.5059], ["N", 0.0, 0.0, 0.5059], ["N", 0.1667, 0.3333, 0.5059], ["N", 0.3333, 0.6667, 0.5059], ["N", 0.3333, 0.1667, 0.5059], ["N", 0.5, 0.5, 0.5059], ["N", 0.6667, 0.8333, 0.5059], ["N", 0.5, 0.0, 0.5059], ["N", 0.6667, 0.3333, 0.5059], ["N", 0.8333, 0.6667, 0.5059], ["N", 0.8333, 0.1667, 0.5059], ["Ga", 0.0, 0.5, 0.466], ["Ga", 0.1667, 0.8333, 0.466], ["Ga", 0.0, 0.0, 0.466], ["Ga", 0.1667, 0.3333, 0.466], ["Ga", 0.3333, 0.6667, 0.466], ["Ga", 0.3333, 0.1667, 0.466], ["Ga", 0.5, 0.5, 0.466], ["Ga", 0.6667, 0.8333, 0.466], ["Ga", 0.5, 0.0, 0.466], ["Ga", 0.6667, 0.3333, 0.466], ["Ga", 0.8333, 0.6667, 0.466], ["Ga", 0.8333, 0.1667, 0.466], ["N", 0.1667, 0.6667, 0.4529], ["N", 0.3333, 1.0, 0.4529], ["N", 0.1667, 0.1667, 0.4529], ["N", 0.3333, 0.5, 0.4529], ["N", 0.5, 0.8333, 0.4529], ["N", 0.5, 0.3333, 0.4529], ["N", 0.6667, 0.6667, 0.4529], ["N", 0.8333, 1.0, 0.4529], ["N", 0.6667, 0.1667, 0.4529], ["N", 0.8333, 0.5, 0.4529], ["N", 0.0, 0.8333, 0.4529], ["N", 1.0, 0.3333, 0.4529], ["Ga", 0.1667, 0.6667, 0.413], ["Ga", 0.3333, 1.0, 0.413], ["Ga", 0.1667, 0.1667, 0.413], ["Ga", 0.3333, 0.5, 0.413], ["Ga", 0.5, 0.8333, 0.413], ["Ga", 0.5, 0.3333, 0.413], ["Ga", 0.6667, 0.6667, 0.413], ["Ga", 0.8333, 1.0, 0.413], ["Ga", 0.6667, 0.1667, 0.413], ["Ga", 0.8333, 0.5, 0.413], ["Ga", 0.0, 0.8333, 0.413], ["Ga", 1.0, 0.3333, 0.413], ["N", 0.0, 0.5, 0.4], ["N", 0.1667, 0.8333, 0.4], ["N", 0.0, 0.0, 0.4], ["N", 0.1667, 0.3333, 0.4], ["N", 0.3333, 0.6667, 0.4], ["N", 0.3333, 0.1667, 0.4], ["N", 0.5, 0.5, 0.4], ["N", 0.6667, 0.8333, 0.4], ["N", 0.5, 0.0, 0.4], ["N", 0.6667, 0.3333, 0.4], ["N", 0.8333, 0.6667, 0.4], ["N", 0.8333, 0.1667, 0.4], ["Ga", 0.0, 0.5, 0.3601], ["Ga", 0.1667, 0.8333, 0.3601], ["Ga", 0.0, 0.0, 0.3601], ["Ga", 0.1667, 0.3333, 0.3601], ["Ga", 0.3333, 0.6667, 0.3601], ["Ga", 0.3333, 0.1667, 0.3601], ["Ga", 0.5, 0.5, 0.3601], ["Ga", 0.6667, 0.8333, 0.3601], ["Ga", 0.5, 0.0, 0.3601], ["Ga", 0.6667, 0.3333, 0.3601], ["Ga", 0.8333, 0.6667, 0.3601], ["Ga", 0.8333, 0.1667, 0.3601], ["N", 0.1667, 0.6667, 0.3471], ["N", 0.3333, 1.0, 0.3471], ["N", 0.1667, 0.1667, 0.3471], ["N", 0.3333, 0.5, 0.3471], ["N", 0.5, 0.8333, 0.3471], ["N", 0.5, 0.3333, 0.3471], ["N", 0.6667, 0.6667, 0.3471], ["N", 0.8333, 1.0, 0.3471], ["N", 0.6667, 0.1667, 0.3471], ["N", 0.8333, 0.5, 0.3471], ["N", 0.0, 0.8333, 0.3471], ["N", 1.0, 0.3333, 0.3471], ["H", 0.3333, 1.0, 0.3263], ["H", 0.1667, 0.1667, 0.3263], ["H", 0.3333, 0.5, 0.3263], ["H", 0.5, 0.8333, 0.3263], ["H", 0.6667, 0.6667, 0.3263], ["H", 0.6667, 0.1667, 0.3263], ["H", 0.8333, 0.5, 0.3263], ["H", 0.0, 0.8333, 0.3263], ["H", 1.0, 0.3333, 0.3263], ["Ga", 0.9938, 0.497, 0.9979], ["Ga", 0.166, 0.8319, 0.0011], ["Ga", 0.0038, 0.9998, 0.0009], ["Ga", 0.1554, 0.3263, 0.9989], ["Ga", 0.3291, 0.6626, 0.9958], ["Ga", 0.3326, 0.1697, 0.0012], ["Ga", 0.4936, 0.4974, 0.002], ["Ga", 0.6635, 0.8324, 0.9997], ["Ga", 0.4958, 0.997, 0.0002], ["Ga", 0.665, 0.3374, 0.0013], ["Ga", 0.8335, 0.6698, 0.0014], ["Ga", 0.8303, 0.1704, 0.0], ["N", 0.1652, 0.6643, 0.0122], ["N", 0.3324, 0.0009, 0.013], ["N", 0.1658, 0.1654, 0.014], ["N", 0.3266, 0.4978, 0.0126], ["N", 0.4968, 0.8307, 0.012], ["N", 0.4984, 0.3339, 0.0141], ["N", 0.6639, 0.6674, 0.013], ["N", 0.8323, 0.0006, 0.0116], ["N", 0.6616, 0.1662, 0.0126], ["N", 0.8307, 0.5023, 0.0135], ["N", 0.0002, 0.8331, 0.0139], ["N", 0.9932, 0.3325, 0.0137], ["Ga", 0.1668, 0.6654, 0.052], ["Ga", 0.3333, 0.0002, 0.0529], ["Ga", 0.1668, 0.1674, 0.0531], ["Ga", 0.3315, 0.5002, 0.0522], ["Ga", 0.4986, 0.8319, 0.0522], ["Ga", 0.5, 0.3334, 0.0535], ["Ga", 0.6665, 0.6669, 0.053], ["Ga", 0.8334, 0.0005, 0.0524], ["Ga", 0.6663, 0.1666, 0.0527], ["Ga", 0.8342, 0.5004, 0.0529], ["Ga", 0.0006, 0.8335, 0.0533], ["Ga", 0.9997, 0.334, 0.0527], ["N", 0.0, 0.5, 0.066], ["N", 0.1667, 0.8333, 0.066], ["N", 0.0, 0.0, 0.066], ["N", 0.1667, 0.3333, 0.066], ["N", 0.3333, 0.6667, 0.066], ["N", 0.3333, 0.1667, 0.066], ["N", 0.5, 0.5, 0.066], ["N", 0.6667, 0.8333, 0.066], ["N", 0.5, 0.0, 0.066], ["N", 0.6667, 0.3333, 0.066], ["N", 0.8333, 0.6667, 0.066], ["N", 0.8333, 0.1667, 0.066], ["Ga", 0.0, 0.5, 0.1059], ["Ga", 0.1667, 0.8333, 0.1059], ["Ga", 0.0, 0.0, 0.1059], ["Ga", 0.1667, 0.3333, 0.1059], ["Ga", 0.3333, 0.6667, 0.1059], ["Ga", 0.3333, 0.1667, 0.1059], ["Ga", 0.5, 0.5, 0.1059], ["Ga", 0.6667, 0.8333, 0.1059], ["Ga", 0.5, 0.0, 0.1059], ["Ga", 0.6667, 0.3333, 0.1059], ["Ga", 0.8333, 0.6667, 0.1059], ["Ga", 0.8333, 0.1667, 0.1059], ["N", 0.1667, 0.6667, 0.1189], ["N", 0.3333, 1.0, 0.1189], ["N", 0.1667, 0.1667, 0.1189], ["N", 0.3333, 0.5, 0.1189], ["N", 0.5, 0.8333, 0.1189], ["N", 0.5, 0.3333, 0.1189], ["N", 0.6667, 0.6667, 0.1189], ["N", 0.8333, 1.0, 0.1189], ["N", 0.6667, 0.1667, 0.1189], ["N", 0.8333, 0.5, 0.1189], ["N", 0.0, 0.8333, 0.1189], ["N", 1.0, 0.3333, 0.1189], ["Ga", 0.1667, 0.6667, 0.1588], ["Ga", 0.3333, 1.0, 0.1588], ["Ga", 0.1667, 0.1667, 0.1588], ["Ga", 0.3333, 0.5, 0.1588], ["Ga", 0.5, 0.8333, 0.1588], ["Ga", 0.5, 0.3333, 0.1588], ["Ga", 0.6667, 0.6667, 0.1588], ["Ga", 0.8333, 1.0, 0.1588], ["Ga", 0.6667, 0.1667, 0.1588], ["Ga", 0.8333, 0.5, 0.1588], ["Ga", 0.0, 0.8333, 0.1588], ["Ga", 1.0, 0.3333, 0.1588], ["N", 0.0, 0.5, 0.1718], ["N", 0.1667, 0.8333, 0.1718], ["N", 0.0, 0.0, 0.1718], ["N", 0.1667, 0.3333, 0.1718], ["N", 0.3333, 0.6667, 0.1718], ["N", 0.3333, 0.1667, 0.1718], ["N", 0.5, 0.5, 0.1718], ["N", 0.6667, 0.8333, 0.1718], ["N", 0.5, 0.0, 0.1718], ["N", 0.6667, 0.3333, 0.1718], ["N", 0.8333, 0.6667, 0.1718], ["N", 0.8333, 0.1667, 0.1718], ["Ga", 0.0, 0.5, 0.2117], ["Ga", 0.1667, 0.8333, 0.2117], ["Ga", 0.0, 0.0, 0.2117], ["Ga", 0.1667, 0.3333, 0.2117], ["Ga", 0.3333, 0.6667, 0.2117], ["Ga", 0.3333, 0.1667, 0.2117], ["Ga", 0.5, 0.5, 0.2117], ["Ga", 0.6667, 0.8333, 0.2117], ["Ga", 0.5, 0.0, 0.2117], ["Ga", 0.6667, 0.3333, 0.2117], ["Ga", 0.8333, 0.6667, 0.2117], ["Ga", 0.8333, 0.1667, 0.2117], ["N", 0.1667, 0.6667, 0.2248], ["N", 0.3333, 1.0, 0.2248], ["N", 0.1667, 0.1667, 0.2248], ["N", 0.3333, 0.5, 0.2248], ["N", 0.5, 0.8333, 0.2248], ["N", 0.5, 0.3333, 0.2248], ["N", 0.6667, 0.6667, 0.2248], ["N", 0.8333, 1.0, 0.2248], ["N", 0.6667, 0.1667, 0.2248], ["N", 0.8333, 0.5, 0.2248], ["N", 0.0, 0.8333, 0.2248], ["N", 1.0, 0.3333, 0.2248], ["H", 0.3333, 1.0, 0.2456], ["H", 0.1667, 0.1667, 0.2456], ["H", 0.3333, 0.5, 0.2456], ["H", 0.5, 0.8333, 0.2456], ["H", 0.6667, 0.6667, 0.2456], ["H", 0.6667, 0.1667, 0.2456], ["H", 0.8333, 0.5, 0.2456], ["H", 0.0, 0.8333, 0.2456], ["H", 1.0, 0.3333, 0.2456], ["Mg", 0.8895, 0.5899, 0.8286], ["Zn", 0.4398, 0.0204, 0.7864], ["Mg", 0.9609, 0.3866, 0.849], ["N", 0.8302, 0.2713, 0.7058], ["O", 0.7408, 0.7466, 0.8704], ["Mg", 0.8612, 0.9322, 0.738], ["O", 0.1774, 0.329, 0.6097], ["O", 0.708, 0.9802, 0.6588], ["O", 0.3341, 0.4005, 0.8095], ["Mg", 0.6561, 0.653, 0.9491], ["Zn", 0.1893, 0.7181, 0.8431], ["Mg", 0.8192, 0.9991, 0.6247], ["Mg", 0.8467, 0.0097, 0.9516], ["Zn", 0.066, 0.6972, 0.6755], ["Mg", 0.6779, 0.2918, 0.8292], ["Mg", 0.4958, 0.0202, 0.8907], ["O", 0.9911, 0.9938, 0.6119], ["Mg", 0.2108, 0.429, 0.8908], ["Mg", 0.1809, 0.9822, 0.7479], ["O", 0.5741, 0.9597, 0.7776], ["Mg", 0.569, 0.67, 0.8469], ["O", 0.5882, 0.1329, 0.8583], ["Mg", 0.059, 0.9621, 0.6848], ["O", 0.6614, 0.3441, 0.9631], ["Mg", 0.6861, 0.1948, 0.6284], ["O", 0.8517, 0.0399, 0.8598], ["Zn", 0.6214, 0.3107, 0.8818], ["Zn", 0.5483, 0.9968, 0.6778], ["O", 0.339, 0.5057, 0.6636], ["Mg", 0.9931, 0.1618, 0.8278], ["N", 0.3316, 0.6606, 0.9563], ["O", 0.2276, 0.1694, 0.7602], ["N", 0.4769, 0.1856, 0.8055], ["Mg", 0.6459, 0.5863, 0.7317], ["N", 0.9878, 0.6877, 0.9118], ["O", 0.8371, 0.6619, 0.6083], ["N", 0.3338, 0.729, 0.7264], ["O", 0.4935, 0.4935, 0.9641], ["Mg", 0.1524, 0.6628, 0.9487], ["Zn", 0.3109, 0.8616, 0.7042], ["O", 0.623, 0.6892, 0.8089], ["O", 0.9011, 0.9769, 0.6997], ["Mg", 0.3338, 0.4992, 0.6238], ["O", 0.238, 0.8868, 0.7767], ["O", 0.2014, 0.0102, 0.917], ["O", 0.1948, 0.1333, 0.6649], ["O", 0.8203, 0.2291, 0.8231], ["Mg", 0.9877, 0.3315, 0.9462], ["Mg", 0.87, 0.1293, 0.6846], ["Zn", 0.1484, 0.8293, 0.8928], ["N", 0.8113, 0.4538, 0.8664], ["N", 0.9618, 0.7729, 0.6658], ["Mg", 0.7811, 0.1105, 0.7871], ["O", 0.1233, 0.5742, 0.6852], ["Zn", 0.0009, 0.3191, 0.6251], ["O", 0.8803, 0.1047, 0.7528], ["N", 0.37, 0.8433, 0.662], ["Zn", 0.4962, 0.493, 0.6782], ["Mg", 0.8, 0.6253, 0.8889], ["O", 0.5225, 0.1637, 0.6662], ["O", 0.0063, 0.9896, 0.963], ["Mg", 0.5029, 0.8355, 0.9441], ["Mg", 0.8221, 0.5172, 0.9474], ["O", 0.668, 0.3391, 0.6071], ["O", 0.9206, 0.7733, 0.8189], ["Mg", 0.7286, 0.1301, 0.7347], ["O", 0.8155, 0.3754, 0.6531], ["Mg", 0.0105, 0.8325, 0.9443], ["Mg", 0.7779, 0.6219, 0.6807], ["O", 0.6622, 0.8162, 0.6111], ["Mg", 0.3142, 0.4693, 0.9503], ["Mg", 0.5105, 0.8488, 0.6282], ["N", 0.2981, 0.8707, 0.867], ["O", 0.4922, 0.996, 0.9613], ["O", 0.308, 0.3435, 0.9161], ["N", 0.8346, 0.1715, 0.6101], ["O", 0.3538, 0.644, 0.786], ["N", 0.9787, 0.4951, 0.96], ["Mg", 0.5174, 0.3446, 0.6257], ["Mg", 0.7958, 0.7993, 0.7876], ["O", 0.5504, 0.8844, 0.9034], ["Zn", 0.5233, 0.803, 0.8036], ["O", 0.5332, 0.1765, 0.9159], ["Mg", 0.1682, 0.1588, 0.9454], ["Mg", 0.2027, 0.4761, 0.8054], ["O", 0.1726, 0.8396, 0.9629], ["Zn", 0.5249, 0.8121, 0.7417], ["Mg", 0.0008, 0.8261, 0.6252], ["O", 0.1842, 0.3712, 0.7229], ["Mg", 0.4766, 0.5469, 0.7865], ["Mg", 0.6146, 0.3421, 0.7777], ["Mg", 0.0381, 0.1038, 0.7792], ["O", 0.3955, 0.328, 0.7006], ["O", 0.0156, 0.3699, 0.9034], ["N", 0.0733, 0.5574, 0.8235], ["Mg", 0.6648, 0.6437, 0.6225], ["O", 0.2293, 0.9805, 0.709], ["Mg", 0.6475, 0.1737, 0.9482], ["Mg", 0.2396, 0.7109, 0.7663], ["Mg", 0.8512, 0.8785, 0.8396], ["O", 0.7503, 0.498, 0.7124], ["N", 0.1368, 0.3048, 0.9617], ["N", 0.18, 0.8496, 0.6119], ["Mg", 0.1675, 0.1568, 0.6263], ["O", 0.8107, 0.1623, 0.9613], ["O", 0.9865, 0.908, 0.7643], ["O", 0.7698, 0.4503, 0.8031], ["Mg", 0.3549, 0.1499, 0.6856], ["Mg", 0.8494, 0.4192, 0.7333], ["Mg", 0.739, 0.9045, 0.8909], ["Mg", 0.6941, 0.0468, 0.843], ["Mg", 0.3354, 0.3326, 0.7378], ["Mg", 0.2074, 0.3143, 0.6828], ["O", 0.6685, 0.8322, 0.9602], ["Mg", 0.3129, 0.3601, 0.8475], ["Zn", 0.961, 0.3907, 0.6776], ["O", 0.6264, 0.9607, 0.7126], ["O", 0.6352, 0.6667, 0.6956], ["N", 0.4292, 0.2815, 0.8673], ["Zn", 0.3176, 0.2186, 0.7979], ["O", 0.8331, 0.6833, 0.9632], ["O", 0.5204, 0.4443, 0.7585], ["Mg", 0.8401, 0.4951, 0.6232], ["O", 0.646, 0.5236, 0.9172], ["N", 0.392, 0.5574, 0.8705], ["Mg", 0.3302, 0.011, 0.9474], ["O", 0.0411, 0.2972, 0.79], ["O", 0.6846, 0.7662, 0.7508], ["O", 0.0234, 0.511, 0.6106], ["Mg", 0.9665, 0.1765, 0.8877], ["O", 0.7467, 0.2721, 0.763], ["Mg", 0.1634, 0.5371, 0.7231], ["Mg", 0.9208, 0.4093, 0.7896], ["Zn", 0.9524, 0.5064, 0.8977], ["O", 0.8893, 0.0334, 0.9142], ["Mg", 0.3338, 0.6633, 0.681], ["Mg", 0.6935, 0.3263, 0.6848], ["O", 0.3421, 0.1767, 0.9631], ["Mg", 0.502, 0.3399, 0.9445], ["O", 0.6378, 0.5027, 0.6523], ["O", 0.35, 0.6728, 0.6099], ["Zn", 0.3146, 0.1698, 0.896], ["O", 0.1019, 0.3039, 0.8572], ["Mg", 0.1917, 0.6868, 0.6234], ["Mg", 0.0892, 0.901, 0.8], ["Mg", 0.4204, 0.7583, 0.8739], ["O", 0.0367, 0.5099, 0.7536], ["O", 0.1281, 0.0868, 0.8154], ["O", 0.5539, 0.8466, 0.8429], ["O", 0.5194, 0.0146, 0.6107], ["Mg", 0.6994, 0.86, 0.6901], ["O", 0.8475, 0.9909, 0.8054], ["O", 0.492, 0.4926, 0.6078], ["Mg", 0.403, 0.1056, 0.8444], ["Mg", 0.4775, 0.4635, 0.8934], ["Mg", 0.3548, 0.0006, 0.63], ["O", 0.3472, 0.1736, 0.6121], ["O", 0.0316, 0.2693, 0.6631], ["Zn", 0.0294, 0.2979, 0.7482]]}, "definitions": "The barrier for holes is the channel's valence edge less the insulator's, and that for electrons is the insulator's conduction edge less the channel's. By our own rule, the glass's valence edge passes over one filled level for every 20 anions, which in oxides usually puts it 0.2 to 0.7 eV under the highest, and with nitrogen can put it further. Its conduction edge passes over up to as many empty levels that are spread over fewer than ten atoms.", "notes_on_the_results": {"known_limit": "Against 12 measured cases on GaN and SiC, ten of this method's conduction edges were within about 0.8 eV, as often high as low. MgO's was about 3 eV too low, and that of an oxide of Al and Ti 1.5 eV too high. So a change in the barrier for electrons between insulators was no better than predicting none. "}, "run_times": ["r²SCAN and HSE06 on the channel's crystal (4 atoms): 11 s on 16 vCPUs (Intel Xeon).", "melt, quench and vibrations of the glass with PET-MAD, 6 runs (143 atoms): 3,394 to 4,141 s each on 4 vCPUs (AMD EPYC).", "r²SCAN relaxation of the glass in the DFT code, 6 runs (143 atoms): 198 to 308 s each on 16 vCPUs (AMD EPYC, Intel Xeon).", "levels of the glass in the DFT code, once with HSE06 and twice with dielectric-dependent PBE0, 6 runs (143 atoms): 400 to 1,102 s each on 16 vCPUs (AMD EPYC, Intel Xeon).", "melt and quench of the insulator on the channel with PET-MAD, 10 runs (327 atoms): 713 to 2,535 s each on 16 vCPUs (AMD EPYC, Intel Xeon).", "r²SCAN relaxation of the stack in the DFT code, 10 runs (417 atoms): 331 to 1,284 s each on 16 vCPUs (AMD EPYC, Intel Xeon)."]}